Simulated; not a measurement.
{"formula": "Sr2NiIrZn6", "space_group": "R-3m", "property": "optical response and colour of a metal", "method": {"name": "r²SCAN", "program": "dft", "known_error": "In our tests on 21 metals, its reflectance near 633 nm missed the measured one by 4 percentage points in the median, but by 19 to 28 in copper, TiN and AuAl₂, and in an earlier test by 38 in VN."}, "notes": ["The spectrum is that of independent particles, without local fields or spin–orbit coupling. The free electrons' damping isn't calculated, but taken as 0.1 eV. The transitions between bands are smeared by 0.1 eV, and their lifetimes, which would smooth peaks and dips, are left out.", "A reflectance is a flat surface's at normal incidence, and the colour is that of its mirror reflection in daylight. They and ε are means over polarisations. The film is free-standing and has that mean ε, and the sunlight is AM1.5G. The sphere is far smaller than the wavelength, and a value for a range is a mean over photon energy. The dip is the lowest clear local minimum from 390 to 750 nm, and its place is only rough.", "The lowest plasmon is taken as the first energy at which ε₁ rises through zero with an ε₂ under 2, or under 5 if that zero is sharp. The strongest peak of energy loss can lie far higher. Over 8 eV ε₁ often grazes zero, so the plasmon can be many eV wide, and another zero could have counted. Its energy hasn't been tested against measurement."], "structure": {"cell": {"a": 6.363, "c": 17.296}, "sites": [["Sr", "6c", 0, 0, 0.2108], ["Ni", "3a", 0, 0, 0], ["Ir", "3b", 0, 0, 0.5], ["Zn", "18h", 0.1464, 0.8536, 0.6075]], "relaxed_in": "r²SCAN", "starting_structure": "a calculated one from the Alexandria database"}, "values": {"unscreened_plasma_energy_of_free_electrons_eV": 2.87, "least_unscreened_plasma_energy_over_polarisations_eV": 2.73, "polarisation_of_plasmon_and_onset": "along c", "lowest_plasmon_eV": 12.29, "interband_onset_eV": null, "reflectance_percent": {"450 nm": 42, "550 nm": 43, "633 nm": 42, "650 nm": 43}, "permittivity_at_633_nm": {"ε1": 1.7, "ε2": 11}, "dip_in_reflectance": {"wavelength_nm": 440, "reflectance_percent": 41}, "interband_ε2": {"0.5 eV": 59, "0.75 eV": 34, "1 eV": 19, "1.25 eV": 17, "1.5 eV": 15, "2 eV": 11, "3 eV": 12, "5 eV": 5.9}, "colour_CIELAB": {"L*": 71, "a*": 0, "b*": 0, "C*": 0}, "sunlight_absorbed_by_an_opaque_piece_percent": 50, "daylight_through_a_10_nm_film_percent": 36, "width_of_hyperbolic_range_eV": 0.0, "absorption_of_a_small_sphere_in_water_um2_per_um3": {"400 to 700 nm": 18, "700 to 1350 nm": 8.3}, "mean_interband_ε2_from_800_to_2500_nm": 26}, "ground_state": {"method": "r²SCAN", "program": "dft", "energy_above_hull_meV_per_atom": 5, "magnetic_order": "none"}, "notes_on_the_results": {"notes": ["The free electrons' plasma energy is 2.87 eV (2.7 across c and 3.1 along c). The plasmon is given for light polarised along c, where the crystal conducts best. With the transitions between bands, the lowest plasmon lies at 12.29 eV, where that polarisation's ε₁ rises through zero and ε₂, with the free electrons' part, is 0.69.", "For light polarised along c, the ε₂ of the transitions between bands is already over 1 at 0.3 eV, the lowest energy that is looked at, so no onset is given. A clear window, in which it stays under 1 just above the plasmon, is looked for only where the plasmon lies under 5 eV.", "At 633 nm, by axis, ε is 3.9 + 10i across c and −2.7 + 14i along c. Depending on the polarisation, it reflects 38% across c and 52% along c, a contrast of 14 points.", "The absorption of a small sphere of it in water has no strong, clear peak between 0.5 and 5 eV, but rises to 83 μm² per μm³ by 5 eV. The sphere's plasmon needs ε₁ near −3.5 and a small ε₂.", "From 1.14 eV to 3.76 eV, ε₁ is negative for one polarisation and positive for another. But to count as hyperbolic it has to be larger in size than ε₂ in both, and no such range is 0.05 eV wide. Within that stretch it comes nearest at 2.80 eV, where ε is 4.6 + 9.9i across c and −3.4 + 10i along c.", "The remaining notes are on the crystal's structure and ground state.", "The crystal's relaxation began in space group C2/m with 10 atoms in the primitive cell, and ended within 0.03 Å of the higher symmetry of space group R-3m."]}, "run_times": {"this_property": ["r²SCAN single point with independent-particle optics (10 atoms, 300 k-points, 150-point k-mesh for the optics, 143 bands, k·p interpolation between the k-points): 38 s on 16 vCPUs (AMD EPYC)."]}}